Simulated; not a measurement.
{"formula": "CaCuN", "space_group": "P4_2/mmc", "property": "point defect", "of": {"defect": "interstitial N"}, "method": {"name": "r²SCAN supercell at one k-point, searched from several starting structures in PBEsol, corrected for its size, and set against HSE06's band edges", "program": "VASP 6.6.1, with our DFT code for the band edges and the permittivity, and pydefect 0.10.1 for the correction"}, "notes": ["Charges from +1 to −3 were calculated, in a supercell of 48 atoms whose images lie 10.0 Å apart. There, at one mean-value k-point, away from Γ, VASP relaxed 15 defect structures with PBEsol, and then, with r²SCAN, the best at each charge that the defect held. A relaxation stops, often at its first step in the second functional, once it is predicted to gain under 4 meV more in the first or 8 meV in the second, and that gain is counted. One that runs out of steps may have up to 50 meV left. The size correction (after Kumagai and Oba) uses a static permittivity of 12.2 to 17.6 by axis, from our DFT code's perturbation theory with r²SCAN. That functional gives this crystal a direct gap of only 0.51 eV, so the permittivity is a rough one, from a coarse k-mesh that avoids the points of high symmetry.", "N₂ is taken as no richer than at 1000 K and 1 bar, and all else is at 0 K.", "Each charge's spin was chosen at a k-point that splits degenerate levels, and in PBEsol unless another came close there, so a higher one may be the true one. Only its likeliest places were calculated, so a lower one may have been missed. Only the nearest neighbours are listed, so longer bonds may be left out."], "caution": "Some of these results are doubtful; see the notes after them.", "values": {"host_band_gap_eV": 1.38, "stable_charges": [0, -1], "further_charges_may_be_stable": true, "transition_levels": [{"charges": "0/-1", "above_valence_band_eV": 0.69, "below_conduction_band_eV": 0.69}], "formation_energy_with_fermi_level_at_valence_band_top_eV": {"0": 3.44, "-1": 4.13, "-2": 5.75, "-3": 7.88}, "formation_energy_with_fermi_level_in_mid_gap_eV": 3.44, "growth_for_these_energies": {"favours_the_defect": "most", "chemical_potentials_from_elements_at_0_K_eV": {"N": -1.03}, "in_equilibrium_with": ["N₂ gas at 1000 K and 1 bar"]}, "opposite_growth": {"chemical_potentials_from_elements_at_0_K_eV": {"N": -1.09}, "in_equilibrium_with": ["elemental Cu", "solid Ca₅Cu₂N₄ from the Materials Project"], "adds_to_formation_energy_eV": 0.06}, "unpaired_electrons": {"0": 1, "-1": 0}, "capture_of_a_carrier": {"charge_before": -1, "captures": "hole", "zero_phonon_line_eV": 0.69, "relaxation_energy_eV": 0.13, "mean_phonon_energy_meV": null, "huang_rhys_factor": null, "classical_barrier_to_nonradiative_capture_eV": null, "emission_peak_if_radiative_eV": 0.56, "emission_width_at_300_K_eV": 0.19}}, "structure": {"cell": {"a": 3.667, "c": 6.755}, "sites": [["Ca", "2e", 0, 0, 0.25], ["Cu", "2b", 0.5, 0.5, 0], ["N", "2c", 0, 0.5, 0]], "relaxed_in": "r²SCAN", "starting_structure": "a calculated one from the Alexandria database"}, "ground_state": {"method": "r²SCAN", "program": "our DFT code", "energy_above_hull_meV_per_atom": 0, "magnetic_order": "none"}, "notes_on_the_results": {"notes": ["Aligned by the mean electrostatic potential, HSE06's valence-band top lies 0.73 eV below r²SCAN's, and its conduction-band bottom 0.15 eV above r²SCAN's, whose gap is 0.50 eV with the supercell's settings. Unless it is said below, a deep level stays put while those edges move, so its depth changes by that edge's shift.", "It isn't clear whether one of its orbitals shifts with a band edge from r²SCAN to HSE06, which leaves its donor level (between 0.57 and 1.38 eV below the conduction-band bottom) unsettled.", "At a charge of −1, it has 2 Cu at 1.89 Å and 4 Ca at 2.38 Å. At a charge of 0, with one unpaired electron and 48% of the atoms' spin on two N, it has 1 N at 1.37 Å.", "From its element at 0 K, whatever else that would form, it costs 1.03 eV less.", "At a charge of −1 the defect can capture a hole from the valence-band top, which frees 0.69 eV. The atoms then rearrange, by 10.3 amu^½ Å in mass-weighted distance, and give 0.13 eV to phonons, so the emission peaks at 0.56 eV. Of that relaxation, 0.06 eV is the correction for the cell's size, mostly for the ions' polarisation beyond it. The motion and its forces are only those within the cell. An atom moves by 1.5 Å or more, so that distance is too long if a like site lies nearer. They relax too little within the cell for the phonons' energy to be told from noise, but by a classical estimate the band is 0.19 eV wide at half its height at 300 K. As it came, that energy is 22 meV, for a Huang–Rhys factor of 5.8, which is only for information. The two states' parabolas cross 0.62 eV up, which is the classical barrier to capture without light. Any error in HSE06's gap passes into these energies. One pair of parabolas doesn't describe so long a move, so the phonons' energy, the Huang–Rhys factor and the barrier can't be trusted. With so little relaxation the barrier can't be told from noise either. In our tests in GaN, this method's emission peaks were 0.15 to 0.9 eV too low.", "These numbers aren't settled, and are only for information. With the Fermi level at the valence-band top, the formation energy came out at 3.96 eV at a charge of +1.", "The remaining notes are on the crystal's structure and ground state.", "In r²SCAN, a gap as narrow as this crystal's is often half the real one, or less."], "on_the_method": {"known_error": "This sort of defect wasn't checked systematically, but donors' levels deeper than 0.1 eV were 0.4 eV from measured ones on average, and anion vacancies' 0.6 eV; formation energies were 0.5 eV off for Schottky and Frenkel pairs, nearly all in halides, and a like calculation of neutral oxygen vacancies was 0.8 eV off."}}, "run_times": {"this_property": ["Our DFT code, r²SCAN single point (6 atoms, 100 k-points): 5 s on 4 vCPUs (Intel Xeon).", "Our DFT code, HSE06 single point with band energies (6 atoms, 216 k-points, bands at 2 k-points): 54 s on 16 vCPUs (Intel Xeon).", "Our DFT code, r²SCAN single point with band energies (6 atoms, 216 k-points, bands at 4 k-points): 5 s on 4 vCPUs (Intel Xeon).", "Our DFT code, r²SCAN DFPT permittivity and Born charges with their ground state (6 atoms, 108 k-points): 2.1 min on 4 vCPUs (Intel Xeon).", "Our DFT code, r²SCAN DFPT Γ-point phonons with their ground state (6 atoms, 108 k-points): 4.4 min on 4 vCPUs (Intel Xeon).", "pydefect, finite-size charge corrections, 22 runs: 2 to 3 s each on 4 vCPUs (AMD EPYC), summing to 51 s.", "Its runs, timed or not, include those on the perfect crystal, and any on an element, but not those behind its hull of competing phases."]}}